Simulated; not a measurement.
{"material": "amorphous SiO₂/largely crystalline HfO₂ with an oxide layer of 50% Ag and 50% Sn", "family": "dipole layers between amorphous silica and largely crystalline hafnia", "design": {"dopant": "Ag", "codopant": "Sn", "share": 50}, "added_cations_1e14_per_cm2": {"Ag": 3.63, "Sn": 3.63}, "method": "Learned potentials made this structure. NEP89 quenched the two films, and PET-MAD relaxed them, and then, with every mass set to 25 u, melted the middle of the stack at 5000 K, held it at 3200 K for 4.5 ps, cooled it to 1400 K in 9 ps and then to 100 K, and relaxed it. r²SCAN at 500 eV (PAW, Γ point, dipole correction) then relaxed it for up to 12 steps, towards 0.12 eV/Å. Atoms tagged 0 stayed where the potentials put them, and those tagged 2 moved as one body. The undoped stacks' and crystalline oxides' values were calculated beforehand in the DFT code, with the same PAW files. A threshold shift is the vacuum step of a blank, which is the same stack with a layer of HfO₂, less this stack's.", "check_against_measurements": "This method missed its check: for six elements, differences between mean shifts were 0.32 V off, where 0.25 was allowed and predicting no change gives 0.44. That supports a large change's direction, and not its size. The other quantities are unchecked. No measured shift was compared for Ag. No measured shift was compared for Sn.", "limits": "There is no silicon channel, gate metal or fixed charge, and the layer was put at the interface by hand. The potentials have no explicit long-range electrostatics. PET-MAD's energies favour large dipoles more than r²SCAN's do, so it probably exaggerates differences between layers. The slab's free faces can set its gap. The melt's height is fixed by an assumed volume for each oxide, which the added thickness mostly repeats.", "note": "This is one small glass. Its step scatters from glass to glass by 0.6 to 1.2 V, depending on the layer, so only the mean of many is a prediction. A state's shares are as the DFT code divides it among the atoms, and another division would give other shares.", "zero_of_the_shifts": "The blank only adds HfO₂ to HfO₂, which should shift nothing, yet its vacuum step lies 0.26 ± 0.05 V from that of the stack with no layer, for an unknown cause. So the zero of these shifts is unsure by about that much, and those from the blank were mostly more negative than the measured ones.", "threshold_shift_of_all_cells_V": {"mean": -0.548, "standard_error": 0.089, "cells": 108, "mean_from_the_stack_with_no_layer": -0.274}, "r2SCAN": {"vacuum_step_hafnia_less_silica_eV": -0.92, "slab_gap_eV": 2.122, "highest_filled_state_shares": {"O": 0.41, "Si": 0.0, "Hf": 0.03, "Sn": 0.0, "Ag": 0.55}, "lowest_empty_state_shares": {"O": 0.54, "Si": 0.02, "Hf": 0.03, "Sn": 0.27, "Ag": 0.13}, "threshold_shift_V": -0.046, "largest_force_left_eV_per_angstrom": 0.234, "dopants": {"Ag": {"effective_coordination_number": 2.52, "oxygen_bond_angstrom": 2.23, "share_of_its_oxygens_on_Si": 0.33, "share_of_its_oxygens_on_Hf": 0.56}, "Sn": {"effective_coordination_number": 4.68, "oxygen_bond_angstrom": 2.002, "share_of_its_oxygens_on_Si": 0.44, "share_of_its_oxygens_on_Hf": 0.5}}, "Si_O_Si_bridges": 43, "oxygens_on_one_Si": 10, "O_O_bonds": 0}, "HSE06_on_that_structure": {"vacuum_step_hafnia_less_silica_eV": -0.962, "slab_gap_eV": 3.247}, "structure_from_the_learned_potentials": {"cell_angstrom": [10.5, 10.5, 29.0], "elements": "O Si Si Si O O O Si O O O O O O O Si O O Si Si O O Si O O Si O O Si O Si O Si O Si O O O Si O O O O O Si Si O O O Si O O O O Si O O Si O O O O O Si O Si O Si Si Si O O O O Hf O O O Hf Hf O Hf O Hf Hf O O Hf O O O O Hf O O O O Hf Hf O O O Hf O O Hf O O O O Hf O Hf Hf O O Hf Hf Hf O O O O O O O O O Hf O O Hf Hf Hf Hf O O O O Hf O O O O O O Sn Ag O O Sn O Ag O Ag Sn O O Ag Sn O O", "tags": "000101011001010100111011011100010111100000010000100101010111101011000101121212111112222212121112122222221121222112121211212212111121221211222111111111111111111111", "positions_angstrom": [[7.743, 0.365, 5.616], [9.655, 6.299, 8.235], [7.18, 1.645, 6.491], [9.018, 6.199, 11.037], [1.966, 5.513, 5.818], [2.777, 4.06, 9.74], [10.245, 7.582, 7.45], [2.254, 9.371, 10.425], [9.674, 0.25, 10.52], [6.762, 8.245, 5.422], [7.498, 1.3, 8.069], [0.135, 2.572, 10.876], [8.402, 5.485, 7.584], [5.438, 10.312, 12.685], [0.429, 5.288, 8.156], [8.206, 0.564, 11.148], [3.124, 0.401, 6.842], [3.268, 7.054, 7.58], [8.698, 7.914, 14.898], [3.48, 5.199, 10.697], [7.575, 6.725, 11.485], [9.973, 4.476, 5.865], [6.771, 6.907, 12.872], [5.324, 7.582, 12.592], [5.882, 6.712, 7.409], [1.244, 7.087, 11.999], [7.595, 8.017, 13.722], [7.177, 10.231, 10.209], [1.796, 0.036, 7.712], [5.55, 1.588, 6.292], [4.544, 6.226, 8.167], [1.194, 8.235, 10.851], [3.195, 3.532, 8.259], [9.293, 6.922, 9.645], [9.241, 3.223, 11.45], [8.948, 4.613, 10.71], [9.086, 3.39, 13.044], [1.057, 1.199, 8.607], [6.973, 10.341, 8.618], [4.412, 6.795, 5.282], [4.245, 4.676, 7.785], [9.366, 8.758, 5.43], [4.045, 2.17, 8.368], [4.453, 4.497, 11.746], [7.913, 9.271, 6.011], [8.308, 4.665, 6.187], [7.144, 5.593, 5.383], [2.264, 9.379, 8.758], [8.019, 2.203, 10.945], [2.872, 6.86, 6.003], [5.365, 10.351, 8.26], [4.389, 6.257, 9.784], [7.734, 9.245, 7.659], [3.584, 9.087, 11.334], [6.051, 6.814, 5.797], [1.738, 0.347, 10.92], [7.751, 3.126, 6.161], [6.545, 0.488, 13.674], [3.707, 7.72, 19.508], [6.042, 2.491, 17.902], [9.945, 8.899, 14.74], [1.903, 3.441, 7.247], [10.227, 6.475, 12.072], [0.908, 4.65, 6.724], [2.291, 5.955, 11.505], [4.5, 8.989, 12.676], [0.64, 10.018, 6.741], [0.274, 8.526, 6.25], [4.538, 0.976, 7.41], [0.527, 1.138, 10.184], [1.712, 7.989, 5.612], [7.915, 0.364, 12.736], [8.885, 4.09, 19.792], [2.229, 5.771, 21.897], [10.144, 2.354, 19.483], [10.202, 2.276, 21.69], [6.605, 10.141, 15.095], [2.23, 9.271, 21.899], [4.884, 2.236, 19.546], [4.853, 5.842, 19.533], [9.911, 3.928, 15.58], [10.019, 5.719, 19.611], [5.806, 8.92, 17.712], [3.696, 9.27, 23.297], [6.36, 0.527, 22.195], [7.475, 2.278, 21.898], [4.947, 5.776, 21.713], [6.36, 7.525, 22.195], [0.96, 3.971, 20.024], [4.99, 0.524, 23.67], [0.911, 5.493, 18.034], [7.806, 4.027, 23.714], [10.183, 9.183, 19.547], [1.087, 2.222, 18.007], [1.198, 9.368, 18.203], [7.472, 9.277, 21.9], [1.489, 0.174, 15.678], [3.695, 2.27, 23.297], [8.952, 2.275, 23.278], [10.245, 7.526, 23.644], [7.804, 0.528, 23.713], [10.201, 5.774, 21.69], [3.694, 5.77, 23.295], [4.947, 9.276, 21.714], [0.96, 7.408, 19.921], [2.404, 0.6, 17.526], [2.547, 7.52, 23.713], [8.553, 9.472, 18.52], [2.548, 4.02, 23.713], [4.991, 7.522, 23.67], [1.116, 0.52, 22.178], [8.848, 5.728, 17.737], [2.201, 7.468, 18.177], [1.116, 4.02, 22.175], [3.71, 4.024, 19.927], [2.547, 0.52, 23.718], [7.473, 3.958, 18.251], [8.952, 5.774, 23.277], [2.385, 3.971, 18.471], [7.072, 3.817, 16.057], [10.246, 4.022, 23.646], [4.193, 0.749, 16.273], [10.243, 0.525, 23.645], [4.991, 4.024, 23.671], [6.2, 7.604, 20.039], [4.948, 2.277, 21.714], [6.036, 0.562, 20.089], [6.147, 1.985, 14.146], [4.996, 9.34, 19.592], [3.403, 5.722, 18.054], [2.23, 2.269, 21.899], [7.527, 7.613, 18.246], [1.115, 7.521, 22.175], [8.951, 9.275, 23.278], [5.246, 2.557, 15.995], [7.474, 5.776, 21.898], [3.135, 8.747, 16.72], [8.925, 7.373, 19.738], [7.806, 7.525, 23.712], [6.36, 4.026, 22.196], [10.201, 9.275, 21.69], [6.194, 3.938, 19.99], [0.352, 0.548, 20.071], [3.858, 3.797, 15.723], [1.693, 7.644, 13.432], [8.004, 7.937, 16.337], [8.179, 4.393, 14.524], [8.041, 0.481, 16.917], [6.337, 5.813, 18.188], [8.718, 2.267, 18.115], [10.334, 5.696, 16.334], [3.526, 2.405, 17.975], [6.123, 3.278, 11.389], [3.6, 0.209, 19.153], [4.049, 4.332, 13.772], [4.889, 9.427, 15.953], [6.74, 5.455, 13.606], [1.154, 7.196, 16.255], [0.074, 1.841, 15.522], [1.477, 8.79, 15.036], [3.818, 9.025, 14.191], [9.198, 6.294, 14.767]]}, "structure_after_r2SCAN": {"cell_angstrom": [10.5, 10.5, 29.0], "elements": "O Si Si Si O O O Si O O O O O O O Si O O Si Si O O Si O O Si O O Si O Si O Si O Si O O O Si O O O O O Si Si O O O Si O O O O Si O O Si O O O O O Si O Si O Si Si Si O O O O Hf O O O Hf Hf O Hf O Hf Hf O O Hf O O O O Hf O O O O Hf Hf O O O Hf O O Hf O O O O Hf O Hf Hf O O Hf Hf Hf O O O O O O O O O Hf O O Hf Hf Hf Hf O O O O Hf O O O O O O Sn Ag O O Sn O Ag O Ag Sn O O Ag Sn O O", "tags": "000101011001010100111011011100010111100000010000100101010111101011000101121212111112222212121112122222221121222112121211212212111121221211222111111111111111111111", "positions_angstrom": [[7.743, 0.365, 5.616], [9.655, 6.299, 8.235], [7.18, 1.645, 6.491], [9.148, 5.914, 10.916], [1.966, 5.513, 5.818], [2.807, 4.044, 9.757], [10.245, 7.582, 7.45], [2.33, 9.228, 10.398], [9.759, 0.085, 10.421], [6.762, 8.245, 5.422], [7.498, 1.3, 8.069], [0.263, 2.362, 10.973], [8.402, 5.485, 7.584], [5.621, 10.039, 12.551], [0.429, 5.288, 8.156], [8.316, 0.448, 11.054], [3.124, 0.401, 6.842], [3.268, 7.054, 7.58], [8.611, 7.546, 14.752], [3.576, 5.128, 10.732], [7.639, 6.002, 11.423], [9.973, 4.476, 5.865], [6.863, 6.58, 12.702], [5.532, 7.323, 12.195], [5.882, 6.712, 7.409], [1.294, 6.982, 11.896], [7.836, 7.72, 13.34], [7.217, 10.146, 10.182], [1.796, 0.036, 7.712], [5.55, 1.588, 6.292], [4.544, 6.226, 8.167], [1.293, 8.024, 10.657], [3.195, 3.532, 8.259], [9.265, 6.883, 9.656], [9.348, 3.091, 11.28], [9.308, 4.4, 10.359], [9.019, 3.423, 12.797], [1.057, 1.199, 8.607], [6.973, 10.341, 8.618], [4.412, 6.795, 5.282], [4.245, 4.676, 7.785], [9.366, 8.758, 5.43], [4.045, 2.17, 8.368], [4.559, 4.376, 11.752], [7.913, 9.271, 6.011], [8.308, 4.665, 6.187], [7.144, 5.593, 5.383], [2.264, 9.379, 8.758], [8.127, 2.074, 10.789], [2.872, 6.86, 6.003], [5.365, 10.351, 8.26], [4.415, 6.214, 9.787], [7.734, 9.245, 7.659], [3.66, 8.908, 11.288], [6.051, 6.814, 5.797], [1.803, 0.181, 10.938], [7.751, 3.126, 6.161], [6.703, 0.24, 13.542], [4.046, 7.262, 19.336], [6.463, 1.964, 17.65], [9.769, 8.634, 15.005], [1.903, 3.441, 7.247], [10.332, 6.259, 11.953], [0.908, 4.65, 6.724], [2.448, 5.884, 11.635], [4.708, 8.694, 12.532], [0.64, 10.018, 6.741], [0.274, 8.526, 6.25], [4.538, 0.976, 7.41], [0.617, 0.987, 10.19], [1.712, 7.989, 5.612], [8.09, 0.248, 12.637], [9.3, 3.682, 19.459], [2.65, 5.322, 21.597], [10.624, 1.963, 19.162], [10.623, 1.827, 21.39], [6.933, 9.839, 14.894], [2.651, 8.823, 21.6], [5.287, 1.767, 19.297], [5.191, 5.431, 19.259], [10.061, 3.635, 15.291], [10.435, 5.304, 19.307], [6.18, 8.596, 17.559], [4.116, 8.821, 22.997], [6.781, 0.078, 21.896], [7.896, 1.83, 21.598], [5.368, 5.328, 21.413], [6.781, 7.076, 21.896], [1.391, 3.569, 19.692], [5.411, 0.075, 23.37], [1.291, 5.024, 17.65], [8.227, 3.578, 23.414], [10.527, 8.727, 19.23], [1.548, 1.806, 17.672], [1.466, 8.908, 17.828], [7.893, 8.828, 21.601], [1.717, -0.129, 15.459], [4.116, 1.821, 22.998], [9.373, 1.826, 22.978], [10.665, 7.077, 23.345], [8.225, 0.079, 23.413], [10.622, 5.326, 21.39], [4.115, 5.322, 22.995], [5.368, 8.827, 21.414], [1.344, 6.989, 19.6], [2.834, 0.1, 17.281], [2.968, 7.071, 23.414], [8.99, 8.908, 18.022], [2.968, 3.572, 23.413], [5.412, 7.073, 23.371], [1.536, 0.072, 21.878], [9.211, 5.472, 17.453], [2.621, 7.072, 17.905], [1.536, 3.571, 21.876], [4.129, 3.61, 19.457], [2.968, 0.071, 23.418], [7.828, 3.496, 18.011], [9.373, 5.325, 22.978], [2.882, 3.556, 17.901], [7.227, 3.466, 15.89], [10.667, 3.573, 23.346], [4.525, 0.283, 15.969], [10.664, 0.076, 23.346], [5.412, 3.575, 23.372], [6.574, 7.182, 19.746], [5.369, 1.828, 21.415], [6.43, 0.097, 19.805], [6.204, 1.698, 14.027], [5.286, 8.922, 19.346], [3.813, 5.407, 17.707], [2.651, 1.82, 21.6], [7.836, 7.181, 18.019], [1.536, 7.073, 21.876], [9.372, 8.826, 22.978], [5.396, 2.183, 15.9], [7.895, 5.327, 21.599], [3.598, 8.476, 16.753], [9.29, 6.943, 19.521], [8.226, 7.076, 23.412], [6.781, 3.577, 21.896], [10.621, 8.826, 21.39], [6.618, 3.419, 19.733], [0.706, 0.104, 19.727], [3.874, 3.439, 15.816], [1.563, 7.822, 13.227], [7.586, 7.322, 15.948], [8.256, 4.224, 14.417], [8.47, 0.12, 16.572], [6.698, 5.328, 17.983], [9.181, 1.88, 17.775], [10.643, 5.346, 16.04], [3.997, 1.861, 17.694], [6.226, 3.162, 11.307], [3.887, -0.19, 19.036], [4.142, 4.182, 13.843], [5.306, 8.938, 15.757], [6.718, 5.326, 13.72], [1.498, 6.829, 15.933], [0.248, 1.56, 15.487], [1.253, 8.559, 14.99], [4.234, 8.484, 14.088], [9.371, 6.044, 14.598]]}, "run_times": ["melt and quench of 2 cells with the learned potential PET-MAD, 64 runs (162 atoms): 2,588 to 4,811 s each on 4 vCPUs (AMD EPYC, Intel Xeon).", "r²SCAN relaxation, 127 runs (162 atoms): 123 to 1,212 s each on 16 vCPUs (AMD EPYC, Intel Xeon).", "HSE06 single point, 3 runs (162 atoms): 427 to 565 s each on 16 vCPUs (AMD EPYC)."]}